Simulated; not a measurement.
{"material": "amorphous SiO₂/largely crystalline HfO₂ with an oxide layer of 75% Ce and 25% Gd", "family": "dipole layers between amorphous silica and largely crystalline hafnia", "design": {"dopant": "Ce", "codopant": "Gd", "share": 25}, "added_cations_1e14_per_cm2": {"Ce": 5.44, "Gd": 1.81}, "method": "Learned potentials made this structure. NEP89 quenched the two films, and PET-MAD relaxed them, and then, with every mass set to 25 u, melted the middle of the stack at 5000 K, held it at 3200 K for 4.5 ps, cooled it to 1400 K in 9 ps and then to 100 K, and relaxed it. r²SCAN in VASP at 420 eV (PAW, Γ point, dipole correction) then relaxed it for up to 12 steps, towards 0.12 eV/Å. Atoms tagged 0 stayed where the potentials put them, and those tagged 2 moved as one body. A threshold shift is the vacuum step of a blank, which is the same stack with a layer of HfO₂, less this stack's. The learned potential is poor for open 4f shells, so it melted Y in place of Gd, and only the DFT relaxation tells the two apart. There Gd is trivalent, with its 4f electrons held in the core, so their levels are left out of the gap. Our DFT code has no PAW file of Eu, Gd or Yb with 4f in the core, so VASP calculated these cells. The undoped ones are our DFT code's.", "check_against_measurements": "This method missed its check: for six elements, differences between mean shifts were 0.32 V off, where 0.25 was allowed and predicting no change gives 0.44. That supports a large change's direction, and not its size. The other quantities are unchecked. No measured shift was compared for Ce. Measured with Gd alone, in other stacks: about −0.35 V from a cap of unknown dose, though +0.11 V without the gate's silicon overlayer (Caraveo-Frescas et al., Applied Physics Letters, 2012).", "limits": "There is no silicon channel, gate metal or fixed charge, and the layer was put at the interface by hand. The potentials have no explicit long-range electrostatics. PET-MAD's energies favour large dipoles more than r²SCAN's do, so it probably exaggerates differences between layers. The slab's free faces can set its gap. The melt's height is fixed by an assumed volume for each oxide, which the added thickness mostly repeats.", "note": "This is one small glass. Its step scatters from glass to glass by 0.6 to 1.2 V, depending on the layer, so only the mean of many is a prediction. A state's shares are of its weight inside VASP's PAW spheres, and another division would give other shares.", "zero_of_the_shifts": "The blank only adds HfO₂ to HfO₂, which should shift nothing, yet its vacuum step lies 0.26 ± 0.05 V from that of the stack with no layer, for an unknown cause. So the zero of these shifts is unsure by about that much, and those from the blank were mostly more negative than the measured ones.", "threshold_shift_of_all_cells_V": {"mean": -0.508, "standard_error": 0.065, "cells": 121, "mean_from_the_stack_with_no_layer": -0.233}, "left_out_of_the_mean_because": "the gap was under 0.2 eV", "r2SCAN": {"vacuum_step_hafnia_less_silica_eV": -0.138, "slab_gap_eV": 0.163, "highest_filled_state_shares": {"O": 0.94, "Si": 0.0, "Hf": 0.06, "Ce": 0.0, "Gd": 0.0}, "lowest_empty_state_shares": {"O": 0.02, "Si": 0.0, "Hf": 0.0, "Ce": 0.98, "Gd": 0.0}, "threshold_shift_V": -0.63, "largest_force_left_eV_per_angstrom": 0.134, "dopants": {"Ce": {"effective_coordination_number": 5.23, "oxygen_bond_angstrom": 2.249, "share_of_its_oxygens_on_Si": 0.57, "share_of_its_oxygens_on_Hf": 0.43}, "Gd": {"effective_coordination_number": 5.44, "oxygen_bond_angstrom": 2.329, "share_of_its_oxygens_on_Si": 0.5, "share_of_its_oxygens_on_Hf": 0.5}}, "Si_O_Si_bridges": 39, "oxygens_on_one_Si": 18, "O_O_bonds": 0}, "structure_from_the_learned_potentials": {"cell_angstrom": [10.5, 10.5, 30.0], "elements": "O Si Si O O Si Si O O Si O O O O O O Si Si O O O O O Si O O O O O Si O O Si Si Si O O O O O Si O Si O O Si O Si O O O O O O Si Si Si O Si O Si O O O O O Si Si Si O O O O O Hf O O O O O Hf O Hf O Hf O O O O Hf O O O O O Hf O Hf Hf O Hf O O Hf Hf O O O O Hf O O Hf O O Hf Hf O Hf Hf O Hf Hf O O O Hf O O O O Hf O Hf O O Hf Hf O O O O O O O O O Ce O Ce O Ce O Ce O Ce O O Gd O O Ce Gd O O O O", "tags": "10001001011011011111001100001111101001110010110010011001110010110010011122221221212122121122222112222121121211221221121211111121211221122211111111111111111111111111111", "positions_angstrom": [[0.749, 3.735, 10.919], [0.858, 0.258, 6.815], [0.683, 7.931, 6.467], [0.767, 7.976, 8.097], [4.678, 2.946, 15.577], [5.648, 7.048, 6.721], [1.409, 3.101, 6.88], [3.206, 8.154, 17.517], [6.904, 7.275, 5.669], [3.367, 1.215, 11.697], [9.088, 0.054, 12.304], [8.52, 2.298, 8.342], [3.943, 2.514, 12.469], [2.672, 10.455, 12.54], [2.857, 6.079, 8.187], [8.43, 6.094, 16.702], [3.512, 9.025, 16.154], [6.152, 3.114, 14.889], [8.627, 8.007, 11.487], [2.068, 8.94, 10.309], [10.346, 3.455, 6.622], [1.143, 9.414, 5.933], [1.062, 2.26, 13.762], [9.646, 9.266, 11.553], [4.306, 6.373, 6.065], [8.108, 4.556, 7.121], [7.948, 8.412, 7.754], [8.141, 2.042, 5.869], [6.323, 10.039, 12.286], [7.764, 2.624, 9.721], [9.621, 5.638, 11.507], [3.248, 3.964, 10.013], [2.725, 6.223, 12.465], [8.178, 8.204, 6.133], [6.031, 0.129, 10.846], [1.36, 10.481, 8.338], [1.685, 6.778, 5.939], [2.173, 1.613, 10.671], [6.391, 9.491, 9.741], [0.53, 8.953, 12.408], [8.206, 0.493, 6.423], [6.148, 6.028, 7.87], [9.843, 4.054, 11.63], [6.993, 0.261, 7.518], [4.284, 5.736, 12.756], [2.09, 9.034, 11.933], [1.627, 2.932, 8.467], [8.802, 3.104, 6.946], [10.044, 9.502, 9.991], [5.395, 8.51, 7.451], [6.852, 3.969, 9.372], [8.766, 3.16, 10.822], [2.35, 6.186, 10.852], [9.749, 0.4, 6.937], [2.838, 5.842, 6.592], [1.893, 3.045, 10.039], [8.313, 6.474, 11.057], [6.99, 6.004, 11.864], [6.639, 9.308, 8.186], [1.596, 1.596, 6.247], [10.248, 3.026, 14.396], [2.412, 4.269, 6.307], [2.849, 7.846, 12.693], [6.814, 1.524, 10.385], [9.667, 7.594, 5.943], [8.064, 9.692, 5.428], [3.33, 5.605, 9.694], [0.899, 9.18, 9.188], [7.376, 5.182, 8.438], [8.214, 6.143, 9.443], [0.302, 4.134, 15.413], [4.858, 5.779, 10.132], [4.658, 6.485, 22.761], [4.328, 8.234, 24.572], [3.18, 9.985, 24.146], [7.137, 4.735, 24.525], [0.518, 4.839, 21.044], [9.582, 8.238, 24.569], [7.18, 9.988, 22.566], [4.356, 7.819, 15.362], [0.516, 1.235, 23.039], [1.889, 5.297, 13.431], [5.773, 4.734, 23.047], [5.861, 8.252, 20.889], [3.183, 2.984, 24.143], [1.885, 4.74, 24.522], [2.559, 5.345, 16.383], [7.186, 6.479, 22.564], [3.181, 2.268, 18.579], [3.297, 9.873, 20.371], [4.656, 2.985, 22.753], [4.654, 9.988, 22.761], [9.907, 6.488, 22.756], [1.884, 1.235, 24.512], [9.581, 4.74, 24.572], [6.823, 9.964, 20.079], [4.807, 10.27, 19.212], [8.436, 6.485, 24.149], [5.771, 1.237, 23.05], [9.579, 1.231, 24.567], [8.434, 2.986, 24.154], [1.694, 10.309, 19.206], [1.93, 2.989, 22.559], [6.967, 2.976, 20.272], [10.397, 9.248, 19.242], [7.186, 2.986, 22.568], [2.106, 9.241, 15.39], [9.906, 2.989, 22.764], [0.756, 5.558, 18.722], [1.236, 1.567, 18.043], [9.9, 9.985, 22.751], [7.14, 8.235, 24.518], [2.872, 2.957, 20.534], [1.93, 9.982, 22.559], [1.935, 6.485, 22.559], [9.972, 3.896, 19.576], [1.672, 6.365, 20.365], [4.325, 1.24, 24.572], [6.925, 4.931, 17.507], [3.183, 6.484, 24.147], [8.861, 2.55, 20.43], [4.07, 6.446, 16.9], [4.97, 6.434, 20.398], [7.096, 8.801, 18.311], [6.591, 1.826, 14.028], [9.406, 1.799, 15.099], [0.521, 4.739, 23.045], [7.226, 1.289, 18.622], [1.887, 8.237, 24.516], [10.053, 0.29, 17.687], [1.828, 1.625, 16.179], [8.434, 9.984, 24.148], [7.137, 1.239, 24.527], [8.554, 1.585, 17.11], [7.44, 0.191, 16.199], [4.327, 4.731, 24.566], [0.52, 8.239, 23.041], [5.769, 8.236, 23.047], [3.297, 5.05, 20.346], [6.145, 1.252, 20.957], [3.376, 1.194, 21.127], [0.607, 8.083, 20.749], [7.206, 3.242, 16.225], [4.334, 10.384, 16.369], [10.12, 2.891, 17.782], [9.571, 9.477, 15.01], [1.058, 2.527, 19.919], [6.018, 6.679, 14.001], [5.901, 4.707, 20.963], [0.747, 0.156, 14.682], [5.413, 6.174, 18.473], [8.208, 8.465, 16.718], [10.188, 7.984, 17.739], [7.637, 0.012, 13.968], [8.111, 4.603, 19.092], [5.395, 4.234, 11.593], [5.778, 3.408, 18.54], [7.165, 8.228, 14.612], [0.286, 5.931, 16.715], [5.695, 5.661, 15.964], [6.246, 4.308, 13.771], [5.038, 1.513, 17.594], [2.56, 3.624, 14.844], [3.301, 7.712, 20.363], [4.476, 0.532, 10.727], [8.792, 9.816, 20.124], [9.484, 3.674, 13.146]]}, "structure_after_r2SCAN": {"cell_angstrom": [10.5, 10.5, 30.0], "elements": "O Si Si O O Si Si O O Si O O O O O O Si Si O O O O O Si O O O O O Si O O Si Si Si O O O O O Si O Si O O Si O Si O O O O O O Si Si Si O Si O Si O O O O O Si Si Si O O O O O Hf O O O O O Hf O Hf O Hf O O O O Hf O O O O O Hf O Hf Hf O Hf O O Hf Hf O O O O Hf O O Hf O O Hf Hf O Hf Hf O Hf Hf O O O Hf O O O O Hf O Hf O O Hf Hf O O O O O O O O O Ce O Ce O Ce O Ce O Ce O O Gd O O Ce Gd O O O O", "tags": "10001001011011011111001100001111101001110010110010011001110010110010011122221221212122121122222112222121121211221221121211111121211221122211111111111111111111111111111", "positions_angstrom": [[0.778, 3.758, 10.899], [0.858, 0.258, 6.815], [0.683, 7.931, 6.467], [0.767, 7.976, 8.097], [4.828, 2.879, 15.549], [5.648, 7.048, 6.721], [1.409, 3.101, 6.88], [3.25, 8.061, 17.41], [6.904, 7.275, 5.669], [3.366, 1.236, 11.719], [9.086, 0.086, 12.239], [8.52, 2.298, 8.342], [3.908, 2.547, 12.511], [2.697, 10.454, 12.535], [2.857, 6.079, 8.187], [8.488, 6.153, 16.613], [3.576, 8.962, 16.068], [6.273, 3.113, 14.837], [8.619, 8.012, 11.498], [2.077, 8.948, 10.303], [10.346, 3.455, 6.622], [1.143, 9.414, 5.933], [1.109, 2.23, 13.675], [9.644, 9.275, 11.539], [4.306, 6.373, 6.065], [8.108, 4.556, 7.121], [7.948, 8.412, 7.754], [8.141, 2.042, 5.869], [6.319, 10.011, 12.29], [7.788, 2.632, 9.729], [9.667, 5.668, 11.486], [3.275, 3.96, 10.003], [2.755, 6.239, 12.455], [8.178, 8.204, 6.133], [6.051, 0.136, 10.861], [1.36, 10.481, 8.338], [1.685, 6.778, 5.939], [2.185, 1.619, 10.674], [6.373, 9.504, 9.736], [0.53, 8.958, 12.388], [8.206, 0.493, 6.423], [6.148, 6.028, 7.87], [9.881, 4.08, 11.617], [6.993, 0.261, 7.518], [4.318, 5.743, 12.725], [2.093, 9.044, 11.925], [1.627, 2.932, 8.467], [8.802, 3.104, 6.946], [10.036, 9.483, 9.974], [5.395, 8.51, 7.451], [6.852, 3.969, 9.372], [8.783, 3.21, 10.811], [2.387, 6.193, 10.841], [9.749, 0.4, 6.937], [2.838, 5.842, 6.592], [1.911, 3.045, 10.03], [8.343, 6.481, 11.04], [7.03, 5.963, 11.84], [6.639, 9.308, 8.186], [1.596, 1.596, 6.247], [10.33, 3.016, 14.346], [2.412, 4.269, 6.307], [2.863, 7.857, 12.678], [6.867, 1.516, 10.405], [9.667, 7.594, 5.943], [8.064, 9.692, 5.428], [3.346, 5.601, 9.681], [0.899, 9.18, 9.188], [7.376, 5.182, 8.438], [8.226, 6.145, 9.432], [0.406, 4.109, 15.358], [4.884, 5.766, 10.117], [4.816, 6.49, 22.605], [4.486, 8.24, 24.416], [3.337, 9.99, 23.99], [7.294, 4.74, 24.369], [0.672, 4.864, 20.898], [9.739, 8.243, 24.413], [7.337, 9.994, 22.41], [4.433, 7.756, 15.272], [0.673, 1.24, 22.883], [1.918, 5.314, 13.415], [5.93, 4.74, 22.891], [6.02, 8.236, 20.768], [3.34, 2.99, 23.987], [2.042, 4.746, 24.366], [2.727, 5.258, 16.304], [7.343, 6.484, 22.408], [3.329, 2.27, 18.469], [3.391, 9.883, 20.343], [4.813, 2.99, 22.597], [4.812, 9.993, 22.605], [10.064, 6.494, 22.6], [2.041, 1.24, 24.356], [9.738, 4.746, 24.416], [6.938, 9.941, 19.981], [4.9, 10.26, 19.158], [8.593, 6.491, 23.993], [5.928, 1.242, 22.894], [9.736, 1.236, 24.411], [8.592, 2.991, 23.998], [1.831, 10.343, 19.13], [2.088, 2.994, 22.403], [7.141, 2.972, 20.165], [10.568, 9.246, 19.099], [7.343, 2.991, 22.412], [2.164, 9.167, 15.307], [10.064, 2.994, 22.608], [0.902, 5.591, 18.587], [1.391, 1.585, 17.986], [10.058, 9.99, 22.595], [7.297, 8.24, 24.362], [3.04, 2.982, 20.422], [2.088, 9.988, 22.402], [2.092, 6.49, 22.403], [10.133, 3.917, 19.456], [1.829, 6.381, 20.241], [4.482, 1.245, 24.415], [7.047, 4.927, 17.437], [3.34, 6.489, 23.991], [9.034, 2.551, 20.279], [4.186, 6.389, 16.841], [5.111, 6.434, 20.304], [7.026, 8.833, 18.201], [6.702, 1.883, 13.897], [9.493, 1.791, 15.056], [0.679, 4.744, 22.888], [7.373, 1.283, 18.533], [2.045, 8.242, 24.36], [10.216, 0.309, 17.572], [1.939, 1.599, 16.089], [8.591, 9.99, 23.992], [7.294, 1.245, 24.37], [8.714, 1.604, 17.062], [7.52, 0.254, 16.151], [4.484, 4.736, 24.41], [0.677, 8.244, 22.885], [5.926, 8.242, 22.891], [3.443, 5.067, 20.218], [6.292, 1.26, 20.815], [3.534, 1.222, 21.009], [0.784, 8.105, 20.603], [7.371, 3.289, 16.11], [4.415, 10.308, 16.268], [10.268, 2.887, 17.69], [9.603, 9.482, 14.962], [1.223, 2.567, 19.802], [6.092, 6.701, 13.983], [6.042, 4.699, 20.816], [0.815, 0.152, 14.704], [5.543, 6.145, 18.37], [8.279, 8.469, 16.703], [10.312, 8.01, 17.606], [7.681, 0.019, 13.951], [8.272, 4.606, 18.968], [5.423, 4.241, 11.592], [5.948, 3.379, 18.418], [7.199, 8.265, 14.611], [0.461, 5.994, 16.556], [5.797, 5.636, 15.868], [6.252, 4.321, 13.703], [5.197, 1.424, 17.547], [2.699, 3.538, 14.763], [3.461, 7.718, 20.252], [4.516, 0.622, 10.753], [8.903, 9.733, 19.886], [9.53, 3.699, 13.132]]}, "run_times": ["melt and quench of 2 cells with the learned potential PET-MAD, 64 runs (167 atoms): 2,707 to 6,148 s each on 4 vCPUs (AMD EPYC, Intel Xeon).", "r²SCAN relaxation in VASP, 127 runs (167 atoms): 1,610 to 22,745 s each on 16 vCPUs (AMD EPYC, Intel Xeon).", "HSE06 single point in VASP, 4 runs (167 atoms): 1,684 to 2,945 s each on 16 vCPUs (AMD EPYC, Intel Xeon).", "r²SCAN relaxation in VASP, with no result as it passed its time limit: 24,004 s on 16 vCPUs (Intel Xeon)."]}